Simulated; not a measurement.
{"material": "ZrPt₃ on AlP(110)", "family": "metallic compounds on III–V and II–VI semiconductors", "design": {"semiconductor": "AlP", "face": "(110)", "contact": "ZrPt3"}, "name": "ZrPt₃ on AlP(110)", "semiconductor": "AlP", "semiconductor_face": "(110)", "contact": "ZrPt3", "contact_structure": "relaxed from COD 1522858", "contact_space_group": "Pm-3m", "spin": "none, so any magnetic order is left out", "terminating_element": null, "segregated_element": null, "method": "Periodic cells of alternating semiconductor and contact, each with two interfaces and its own orientation of the contact, which takes the strain. The learned potential PET-MAD chose each cell's endings and arrangement. Our DFT code then relaxed all but the semiconductor's middle in r²SCAN (PAW, 480 eV). A barrier joins r²SCAN's Fermi level to the bulk's HSE06 band edges through the electrostatic potential in that middle, with spin–orbit coupling in the valence edge. It and the interface energy are means of the cell's two interfaces. The interface energy is against the bulk semiconductor and the strained contact, whose strain energy is the learned potential's, at the chemical potentials given, which are in the middle of any range that is left free, and against the pure element for any added atoms. That with no reservoir has each cell at the potentials that favour it least, of those that the two crystals allow. A relaxation has settled once its forces are under 0.12 eV/Å and the next step promises under 0.03 eV, or once they are under 0.35 eV/Å and two steps have gained under 0.03 eV.", "check_against_measurements": {"summary": "This method failed its comparison with measurements on such contacts. Against 47 published barriers of cleanly laid contacts on III–V crystals, nearly all pure metals and two on an antimony-covered face, it was 0.30 eV off (root mean square), and 0.19 eV too low on average. The difference between two contacts on one crystal was 0.22 eV off, which is worse than the 0.17 eV of predicting none, though the difference between two semiconductors under one metal did beat that. These compounds, the ordered alloys and interface energies are unchecked. So these values are this method's, and aren't known to be a real contact's.", "properties": {}}, "notes": ["every interface is clean and at 0 K; the search lets the outer 3 to 4 Å of each crystal mix, which for a reactive metal can take up most or all of the contact, as that may be only 11 Å thick", "the search is short and can miss the lowest arrangement, and the barriers have no image lowering or band bending", "the k-mesh is shifted to leave out the zone's centre, so states at a band's very edge aren't sampled; a negative barrier means that the Fermi level lies in the band, and its size is rough", "VASP supplied the band edges' small steps from the k-mesh to the true extrema, and the spin–orbit shift"], "electron_barrier_eV": 0.45, "hole_barrier_eV": 1.81, "hse06_band_gap_eV": 2.26, "interface_energy_J_per_m2": 0.51, "interface_energy_with_no_reservoir_J_per_m2": 1.44, "values_are": "means over the cells", "cells_without_a_result": 0, "barrier_standard_error_eV": 0.21, "barrier_standard_error_is": "from these cells' scatter", "chemical_potentials_against_the_elements_eV": {"Al": -0.75, "P": -0.75, "Zr": -2.22, "Pt": -0.74}, "cells": [{"contact_face": "(100)", "contact_strains_percent": [2.0, -3.8], "area_angstrom2": 63.5, "formula": "Al39P39Pt44Zr12", "electron_barrier_eV": 0.23, "hole_barrier_eV": 2.02, "interface_energy_J_per_m2": 0.57, "k_mesh": [6, 2, 1], "largest_force_eV_per_angstrom": 0.067, "relaxation_settled": true, "thickest_mixed_layer_angstrom": 0.0, "contact_atoms": 56, "contact_atoms_over_3.6_angstrom_from_the_semiconductors": 32, "structure_from_the_learned_potential": {"lattice_angstrom": [[0.0, 5.472, 0.0], [-11.608, 0.0, 0.0], [4.812, 2.729, 39.17]], "species": ["Pt", "Zr", "Zr", "Zr", "Zr", "Pt", "Pt", "Pt", "Pt", "Pt", "Pt", "Pt", "Pt", "Pt", "Pt", "Pt", "P", "Al", "Al", "Al", "P", "P", "Al", "P", "P", "P", "Al", "Al", "Al", "Al", "P", "Al", "P", "P", "Al", "P", "Al", "P", "Al", "P", "Al", "P", "Al", "P", "Al", "P", "Al", "P", "Al", "P", "Al", "P", "Al", "P", "Al", "P", "Al", "P", "Al", "P", "Al", "P", "Al", "P", "Al", "P", "Al", "P", "Al", "P", "Al", "P", "Al", "P", "Al", "P", "P", "P", "Al", "P", "Al", "Al", "Al", "Al", "P", "P", "P", "Al", "P", "P", "Al", "Al", "Al", "P", "Pt", "Pt", "Pt", "Pt", "Pt", "Pt", "Pt", "Pt", "Pt", "Pt", "Pt", "Zr", "Zr", "Zr", "Pt", "Zr", "Pt", "Pt", "Pt", "Pt", "Pt", "Pt", "Pt", "Pt", "Pt", "Pt", "Pt", "Pt", "Zr", "Zr", "Zr", "Zr", "Pt", "Pt", "Pt", "Pt", "Pt", "Pt", "Pt", "Pt"], "cartesian_positions_angstrom": [[-11.596, 4.591, -15.71], [-2.874, 4.588, -15.526], [-8.707, 4.588, -15.531], [-11.598, 1.867, -15.561], [-5.79, 1.848, -15.391], [-8.672, 1.856, -15.517], [-2.911, 1.858, -15.512], [-5.788, 4.581, -15.463], [-10.214, 0.484, -13.568], [-1.371, 0.483, -13.566], [-1.363, 3.245, -13.514], [-10.222, 3.246, -13.519], [-7.372, 0.474, -13.341], [-4.21, 0.47, -13.336], [-7.402, 3.2, -13.334], [-4.183, 3.199, -13.332], [-11.595, 4.633, -12.177], [-5.792, 1.872, -11.931], [-8.987, 1.857, -11.948], [-2.597, 1.855, -11.945], [-6.892, 4.551, -11.539], [-4.688, 4.548, -11.537], [0.009, 5.459, -9.872], [-9.604, 1.328, -9.736], [-1.985, 1.326, -9.731], [-5.794, 1.494, -9.568], [-7.649, 5.496, -9.486], [-3.94, 5.495, -9.482], [-1.918, 2.724, -7.785], [-9.678, 2.724, -7.786], [-11.601, 4.108, -7.88], [-5.798, 2.8, -7.631], [-7.755, 4.086, -7.65], [-3.841, 4.085, -7.648], [0.004, -0.034, -5.844], [-1.902, 1.376, -5.835], [-7.762, 0.025, -5.756], [-9.698, 1.376, -5.836], [-3.839, 0.026, -5.756], [-5.8, 1.348, -5.787], [-9.673, 2.736, -3.869], [0.0, 4.104, -3.869], [-5.804, 2.736, -3.869], [-7.738, 4.104, -3.869], [-1.935, 2.736, -3.869], [-3.869, 4.104, -3.869], [-7.738, 0.0, -1.935], [-9.673, 1.368, -1.935], [-3.869, 0.0, -1.935], [-5.804, 1.368, -1.935], [0.0, 0.0, -1.935], [-1.935, 1.368, -1.935], [-5.804, 2.736, 0.0], [-7.738, 4.104, 0.0], [-1.935, 2.736, 0.0], [-3.869, 4.104, 0.0], [-9.673, 2.736, 0.0], [-11.608, 4.104, 0.0], [-3.869, 0.0, 1.935], [-5.804, 1.368, 1.935], [0.0, 0.0, 1.935], [-1.935, 1.368, 1.935], [-7.738, 0.0, 1.935], [-9.673, 1.368, 1.935], [-1.935, 2.736, 3.869], [-3.869, 4.104, 3.869], [-9.673, 2.736, 3.869], [-11.608, 4.104, 3.869], [-5.804, 2.736, 3.869], [-7.738, 4.104, 3.869], [-0.031, 0.023, 5.759], [-1.967, 1.373, 5.834], [-7.715, 0.022, 5.758], [-9.676, 1.344, 5.785], [-3.873, -0.037, 5.847], [-5.778, 1.373, 5.834], [-0.029, 4.079, 7.648], [-7.722, 4.078, 7.647], [-9.68, 2.793, 7.632], [-3.875, 4.101, 7.879], [-5.8, 2.718, 7.786], [-1.952, 2.717, 7.787], [-11.535, 5.488, 9.485], [-7.827, 5.487, 9.484], [-9.68, 1.487, 9.568], [-5.871, 1.318, 9.731], [-1.884, 1.315, 9.731], [-3.88, 5.449, 9.873], [-8.576, 4.545, 11.539], [-10.781, 4.546, 11.539], [-9.68, 1.867, 11.933], [-1.274, 1.847, 11.947], [-6.479, 1.845, 11.948], [-3.878, 4.627, 12.18], [-8.068, 3.191, 13.33], [-11.294, 3.194, 13.331], [-8.099, 0.464, 13.339], [-11.263, 0.467, 13.336], [-5.252, 3.238, 13.52], [-2.506, 3.239, 13.516], [-5.26, 0.475, 13.571], [-2.497, 0.477, 13.571], [-9.683, 4.574, 15.463], [-6.804, 1.851, 15.518], [-0.954, 1.851, 15.514], [-9.686, 1.842, 15.396], [-3.876, 1.861, 15.567], [-6.766, 4.581, 15.538], [-3.874, 4.586, 15.713], [-0.988, 4.58, 15.531], [-11.114, 0.483, 17.514], [-8.263, 3.213, 17.516], [-5.36, 0.489, 17.593], [-2.384, 3.212, 17.595], [-2.382, 0.49, 17.593], [-11.112, 3.214, 17.518], [-8.261, 0.484, 17.514], [-5.358, 3.213, 17.596], [-0.956, 1.85, 19.609], [-9.703, 4.586, 19.564], [-6.805, 1.851, 19.581], [-3.854, 4.587, 19.592], [-0.955, 4.586, 19.597], [-9.704, 1.85, 19.58], [-6.806, 4.586, 19.571], [-3.854, 1.85, 19.603], [-11.155, 0.478, 21.654], [-8.277, 3.225, 21.582], [-5.301, 0.477, 21.577], [-2.399, 3.219, 21.66], [-2.397, 0.478, 21.658], [-11.152, 3.22, 21.658], [-8.275, 0.477, 21.58], [-5.299, 3.226, 21.58]]}, "structure_relaxed_in_r2scan": {"lattice_angstrom": [[0.0, 5.472, 0.0], [-11.608, 0.0, 0.0], [4.816, 2.727, 39.105]], "species": ["Pt", "Zr", "Zr", "Zr", "Zr", "Pt", "Pt", "Pt", "Pt", "Pt", "Pt", "Pt", "Pt", "Pt", "Pt", "Pt", "P", "Al", "Al", "Al", "P", "P", "Al", "P", "P", "P", "Al", "Al", "Al", "Al", "P", "Al", "P", "P", "Al", "P", "Al", "P", "Al", "P", "Al", "P", "Al", "P", "Al", "P", "Al", "P", "Al", "P", "Al", "P", "Al", "P", "Al", "P", "Al", "P", "Al", "P", "Al", "P", "Al", "P", "Al", "P", "Al", "P", "Al", "P", "Al", "P", "Al", "P", "Al", "P", "P", "P", "Al", "P", "Al", "Al", "Al", "Al", "P", "P", "P", "Al", "P", "P", "Al", "Al", "Al", "P", "Pt", "Pt", "Pt", "Pt", "Pt", "Pt", "Pt", "Pt", "Pt", "Pt", "Pt", "Zr", "Zr", "Zr", "Pt", "Zr", "Pt", "Pt", "Pt", "Pt", "Pt", "Pt", "Pt", "Pt", "Pt", "Pt", "Pt", "Pt", "Zr", "Zr", "Zr", "Zr", "Pt", "Pt", "Pt", "Pt", "Pt", "Pt", "Pt", "Pt"], "cartesian_positions_angstrom": [[-11.597, 4.591, -15.673], [-2.902, 4.597, -15.493], [-8.681, 4.597, -15.504], [-11.596, 1.864, -15.552], [-5.792, 1.847, -15.391], [-8.686, 1.861, -15.517], [-2.899, 1.861, -15.507], [-5.792, 4.587, -15.493], [-10.209, 0.485, -13.592], [-1.371, 0.485, -13.587], [-1.369, 3.246, -13.555], [-10.212, 3.246, -13.56], [-7.364, 0.477, -13.322], [-4.221, 0.477, -13.318], [-7.385, 3.21, -13.332], [-4.2, 3.21, -13.327], [-11.593, 4.617, -12.21], [-5.794, 1.89, -11.913], [-8.994, 1.858, -11.979], [-2.59, 1.859, -11.976], [-6.883, 4.538, -11.508], [-4.707, 4.538, -11.506], [0.01, 5.452, -9.907], [-9.602, 1.317, -9.746], [-1.987, 1.315, -9.743], [-5.795, 1.494, -9.56], [-7.637, 5.499, -9.484], [-3.954, 5.5, -9.482], [-1.916, 2.718, -7.809], [-9.679, 2.718, -7.81], [-11.601, 4.108, -7.889], [-5.798, 2.808, -7.649], [-7.76, 4.085, -7.642], [-3.835, 4.084, -7.641], [0.004, -0.04, -5.864], [-1.899, 1.382, -5.833], [-7.764, 0.028, -5.769], [-9.702, 1.382, -5.833], [-3.837, 0.029, -5.769], [-5.801, 1.356, -5.783], [-9.673, 2.736, -3.869], [0.0, 4.104, -3.869], [-5.804, 2.736, -3.869], [-7.738, 4.104, -3.869], [-1.935, 2.736, -3.869], [-3.869, 4.104, -3.869], [-7.738, 0.0, -1.935], [-9.673, 1.368, -1.935], [-3.869, 0.0, -1.935], [-5.804, 1.368, -1.935], [0.0, 0.0, -1.935], [-1.935, 1.368, -1.935], [-5.804, 2.736, 0.0], [-7.738, 4.104, 0.0], [-1.935, 2.736, 0.0], [-3.869, 4.104, 0.0], [-9.673, 2.736, 0.0], [-11.608, 4.104, 0.0], [-3.869, 0.0, 1.935], [-5.804, 1.368, 1.935], [0.0, 0.0, 1.935], [-1.935, 1.368, 1.935], [-7.738, 0.0, 1.935], [-9.673, 1.368, 1.935], [-1.935, 2.736, 3.869], [-3.869, 4.104, 3.869], [-9.673, 2.736, 3.869], [-11.608, 4.104, 3.869], [-5.804, 2.736, 3.869], [-7.738, 4.104, 3.869], [-0.031, 0.027, 5.772], [-1.969, 1.381, 5.835], [-7.712, 0.026, 5.772], [-9.676, 1.355, 5.785], [-3.872, -0.041, 5.867], [-5.775, 1.381, 5.836], [-0.032, 4.082, 7.646], [-7.715, 4.082, 7.647], [-9.677, 2.803, 7.655], [-3.874, 4.106, 7.893], [-5.796, 2.715, 7.815], [-1.951, 2.715, 7.815], [-11.519, 5.494, 9.49], [-7.837, 5.494, 9.492], [-9.678, 1.49, 9.568], [-5.872, 1.313, 9.753], [-1.879, 1.31, 9.752], [-3.876, 5.447, 9.915], [-8.59, 4.533, 11.519], [-10.767, 4.532, 11.516], [-9.678, 1.883, 11.924], [-1.275, 1.852, 11.987], [-6.478, 1.852, 11.99], [-3.88, 4.611, 12.222], [-8.088, 3.204, 13.343], [-11.272, 3.203, 13.339], [-8.108, 0.47, 13.334], [-11.252, 0.47, 13.33], [-5.26, 3.239, 13.574], [-2.496, 3.239, 13.568], [-5.263, 0.478, 13.606], [-2.493, 0.478, 13.601], [-9.681, 4.579, 15.508], [-6.788, 1.854, 15.532], [-0.966, 1.854, 15.523], [-9.682, 1.839, 15.405], [-3.876, 1.856, 15.567], [-6.792, 4.589, 15.518], [-3.876, 4.584, 15.689], [-0.962, 4.589, 15.508], [-11.115, 0.488, 17.513], [-8.257, 3.215, 17.521], [-5.361, 0.49, 17.581], [-2.38, 3.217, 17.578], [-2.383, 0.49, 17.574], [-11.114, 3.216, 17.515], [-8.257, 0.488, 17.518], [-5.364, 3.217, 17.584], [-0.953, 1.852, 19.576], [-9.704, 4.588, 19.548], [-6.804, 1.852, 19.565], [-3.853, 4.588, 19.559], [-0.959, 4.588, 19.562], [-9.698, 1.852, 19.561], [-6.798, 4.588, 19.556], [-3.859, 1.852, 19.568], [-11.151, 0.479, 21.608], [-8.275, 3.226, 21.549], [-5.293, 0.48, 21.54], [-2.4, 3.224, 21.605], [-2.4, 0.479, 21.603], [-11.151, 3.224, 21.611], [-8.278, 0.48, 21.546], [-5.296, 3.225, 21.543]]}}, {"contact_face": "(110)", "contact_strains_percent": [-3.8, -3.8], "area_angstrom2": 42.3, "formula": "Al30P26Pt28Zr8", "electron_barrier_eV": 0.66, "hole_barrier_eV": 1.6, "interface_energy_J_per_m2": 0.45, "k_mesh": [4, 4, 1], "largest_force_eV_per_angstrom": 0.074, "relaxation_settled": true, "thickest_mixed_layer_angstrom": 0.0, "contact_atoms": 36, "contact_atoms_over_3.6_angstrom_from_the_semiconductors": 21, "structure_from_the_learned_potential": {"lattice_angstrom": [[3.869, 5.472, 0.0], [-3.869, 5.472, 0.0], [-1.948, 1.285, 40.094]], "species": ["Pt", "Pt", "Pt", "Pt", "Pt", "Pt", "Zr", "Zr", "Pt", "Pt", "Pt", "Pt", "Al", "Al", "Al", "Al", "Al", "Al", "P", "P", "P", "P", "Al", "Al", "Al", "Al", "P", "P", "Al", "P", "Al", "P", "Al", "P", "Al", "P", "Al", "P", "Al", "P", "Al", "P", "Al", "P", "Al", "P", "Al", "P", "Al", "P", "Al", "P", "Al", "P", "Al", "P", "P", "P", "Al", "Al", "Al", "Al", "P", "P", "P", "P", "Al", "Al", "Pt", "Pt", "Pt", "Pt", "Zr", "Pt", "Pt", "Zr", "Pt", "Pt", "Pt", "Pt", "Pt", "Pt", "Zr", "Zr", "Pt", "Pt", "Pt", "Pt", "Pt", "Pt", "Zr", "Zr"], "cartesian_positions_angstrom": [[1.942, 7.298, -17.894], [-1.926, 7.298, -17.894], [-1.928, 4.582, -17.873], [1.942, 4.582, -17.873], [0.008, 3.167, -16.45], [0.008, 8.639, -16.451], [0.008, 5.962, -16.361], [0.008, 0.49, -16.36], [1.943, 4.481, -14.905], [-1.926, 4.481, -14.905], [1.949, 7.091, -14.056], [-1.921, 7.091, -14.056], [0.012, 3.104, -13.891], [0.012, 8.575, -13.892], [0.015, 0.212, -13.324], [0.015, 5.684, -13.324], [1.946, 8.134, -11.738], [-1.923, 8.134, -11.738], [0.012, 9.574, -11.509], [0.012, 4.102, -11.509], [1.943, 6.848, -9.716], [-1.926, 6.848, -9.716], [0.008, 10.969, -9.607], [0.008, 5.497, -9.607], [-1.929, 8.208, -7.755], [1.94, 8.209, -7.755], [0.006, 4.098, -7.72], [0.006, 9.57, -7.72], [-3.866, 5.478, -5.787], [-1.931, 6.843, -5.82], [0.003, 5.478, -5.787], [1.938, 6.843, -5.82], [1.935, 2.736, -3.869], [0.0, 9.576, -3.869], [1.935, 8.208, -3.869], [0.0, 4.104, -3.869], [-3.869, 5.472, -1.935], [-1.935, 6.84, -1.935], [0.0, 5.472, -1.935], [1.935, 6.84, -1.935], [1.935, 2.736, 0.0], [0.0, 9.576, 0.0], [-1.935, 2.736, 0.0], [0.0, 4.104, 0.0], [-3.869, 5.472, 1.935], [-1.935, 6.84, 1.935], [0.0, 5.472, 1.935], [1.935, 6.84, 1.935], [-1.935, 8.208, 3.869], [0.0, 9.576, 3.869], [-1.935, 2.736, 3.869], [0.0, 4.104, 3.869], [-3.855, 5.479, 5.783], [-1.938, 6.866, 5.825], [-0.021, 5.48, 5.782], [1.931, 6.821, 5.828], [-0.049, 4.092, 7.703], [0.037, 9.564, 7.704], [-1.941, 8.29, 7.73], [1.928, 8.15, 7.795], [-0.091, 5.512, 9.561], [0.074, 10.982, 9.563], [-1.943, 6.992, 9.685], [1.927, 6.738, 9.771], [-0.808, 4.489, 11.589], [0.795, 9.962, 11.591], [-1.938, 7.378, 12.085], [1.929, 7.141, 12.15], [-0.012, 3.076, 13.203], [-0.004, 8.548, 13.203], [-0.04, 5.875, 13.275], [0.026, 0.404, 13.275], [1.927, 4.5, 14.708], [1.928, 7.222, 14.814], [-1.941, 7.26, 14.817], [-1.942, 4.496, 14.819], [-0.009, 0.384, 16.255], [-0.005, 5.856, 16.255], [-0.006, 3.137, 16.254], [-0.006, 8.609, 16.254], [-1.94, 4.498, 17.731], [1.929, 4.498, 17.731], [1.928, 7.232, 17.746], [-1.941, 7.233, 17.743], [-0.008, 3.128, 19.217], [-0.005, 8.6, 19.217], [-0.004, 0.393, 19.233], [-0.008, 5.865, 19.233], [1.929, 7.233, 20.731], [-1.94, 7.234, 20.731], [1.929, 4.494, 20.709], [-1.94, 4.494, 20.718]]}, "structure_relaxed_in_r2scan": {"lattice_angstrom": [[3.869, 5.472, 0.0], [-3.869, 5.472, 0.0], [-1.951, 1.337, 40.128]], "species": ["Pt", "Pt", "Pt", "Pt", "Pt", "Pt", "Zr", "Zr", "Pt", "Pt", "Pt", "Pt", "Al", "Al", "Al", "Al", "Al", "Al", "P", "P", "P", "P", "Al", "Al", "Al", "Al", "P", "P", "Al", "P", "Al", "P", "Al", "P", "Al", "P", "Al", "P", "Al", "P", "Al", "P", "Al", "P", "Al", "P", "Al", "P", "Al", "P", "Al", "P", "Al", "P", "Al", "P", "P", "P", "Al", "Al", "Al", "Al", "P", "P", "P", "P", "Al", "Al", "Pt", "Pt", "Pt", "Pt", "Zr", "Pt", "Pt", "Zr", "Pt", "Pt", "Pt", "Pt", "Pt", "Pt", "Zr", "Zr", "Pt", "Pt", "Pt", "Pt", "Pt", "Pt", "Zr", "Zr"], "cartesian_positions_angstrom": [[1.946, 7.247, -17.945], [-1.925, 7.247, -17.945], [-1.926, 4.541, -17.91], [1.947, 4.541, -17.91], [0.01, 3.143, -16.479], [0.01, 8.617, -16.459], [0.01, 5.953, -16.363], [0.01, 0.476, -16.363], [1.944, 4.469, -14.942], [-1.923, 4.469, -14.942], [1.943, 7.082, -14.004], [-1.921, 7.082, -14.004], [0.011, 3.101, -13.931], [0.011, 8.578, -13.92], [0.011, 0.194, -13.347], [0.011, 5.659, -13.344], [1.944, 8.15, -11.744], [-1.925, 8.15, -11.744], [0.01, 9.584, -11.51], [0.01, 4.109, -11.509], [1.942, 6.87, -9.706], [-1.926, 6.87, -9.706], [0.008, 10.988, -9.615], [0.008, 5.514, -9.615], [-1.929, 8.222, -7.76], [1.94, 8.222, -7.76], [0.006, 4.114, -7.717], [0.006, 9.587, -7.717], [-3.866, 5.482, -5.794], [-1.932, 6.852, -5.812], [0.003, 5.482, -5.794], [1.938, 6.852, -5.812], [1.935, 2.736, -3.869], [0.0, 9.576, -3.869], [1.935, 8.208, -3.869], [0.0, 4.104, -3.869], [-3.869, 5.472, -1.935], [-1.935, 6.84, -1.935], [0.0, 5.472, -1.935], [1.935, 6.84, -1.935], [1.935, 2.736, 0.0], [0.0, 9.576, 0.0], [-1.935, 2.736, 0.0], [0.0, 4.104, 0.0], [-3.869, 5.472, 1.935], [-1.935, 6.84, 1.935], [0.0, 5.472, 1.935], [1.935, 6.84, 1.935], [-1.935, 8.208, 3.869], [0.0, 9.576, 3.869], [-1.935, 2.736, 3.869], [0.0, 4.104, 3.869], [-3.855, 5.479, 5.792], [-1.937, 6.868, 5.821], [-0.018, 5.479, 5.792], [1.932, 6.828, 5.827], [-0.045, 4.092, 7.703], [0.038, 9.563, 7.703], [-1.938, 8.284, 7.739], [1.931, 8.148, 7.807], [-0.085, 5.509, 9.572], [0.075, 10.981, 9.572], [-1.94, 6.984, 9.684], [1.929, 6.736, 9.77], [-0.798, 4.486, 11.596], [0.786, 9.958, 11.596], [-1.941, 7.397, 12.086], [1.929, 7.118, 12.157], [0.007, 3.079, 13.187], [-0.02, 8.551, 13.186], [-0.019, 5.877, 13.248], [0.008, 0.405, 13.248], [1.928, 4.5, 14.743], [1.928, 7.227, 14.826], [-1.941, 7.257, 14.816], [-1.941, 4.495, 14.838], [0.003, 0.392, 16.26], [-0.015, 5.864, 16.26], [-0.012, 3.137, 16.264], [0.0, 8.609, 16.264], [-1.941, 4.5, 17.732], [1.928, 4.501, 17.721], [1.928, 7.234, 17.756], [-1.941, 7.235, 17.752], [-0.005, 3.134, 19.224], [-0.007, 8.606, 19.224], [-0.006, 0.392, 19.227], [-0.006, 5.864, 19.227], [1.928, 7.232, 20.713], [-1.941, 7.236, 20.715], [1.928, 4.502, 20.717], [-1.941, 4.503, 20.733]]}}], "notes_on_the_results": {"notes": ["the search could add or remove atoms at the chemical potentials given, as if from a reservoir, and the interface energy includes what that gained; had the two crystals been their only source, with pure elements left over, the same cells would give 1.44 J/m², or less if those elements reacted in turn"]}, "run_times": ["structure search with the learned potential PET-MAD, 3 runs (92 to 140 atoms): 474 to 513 s each on 16 vCPUs (AMD EPYC, Intel Xeon).", "r²SCAN relaxation in our DFT code, 2 runs (92 to 134 atoms): 51 to 84 s each on 16 vCPUs (AMD EPYC).", "r²SCAN single point in our DFT code (134 atoms): 293 s on 16 vCPUs (AMD EPYC).", "r²SCAN single point in our DFT code (92 atoms): 50 s on 16 vCPUs (AMD EPYC)."]}